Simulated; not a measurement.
{"step": "AlH(N(CH3)2)* → Al(N(CH3)2)* + H*", "face": "η₂-CuAl(001)", "about": "Part of a network of reactions for the thermal atomic layer deposition of CuAl on itself. The slab was cut from the crystal at rev-vdW-DF2's lattice (a = 12.064, b = 4.085, c = 6.914 Å), and is 11.3 Å thick, with its lowest 70% of atoms held and Al and Cu outermost. That cell is monoclinic, with β = 124.9°. In rev-vdW-DF2 it had the lowest surface energy of 43 endings of 6 low-index faces that aren't polar, each in its smallest cell, at chemical potentials midway between those of the film's equilibria with its two neighbouring solids. In rev-vdW-DF2's tests of this slab with Cl, CO and an adatom, a finer k-mesh than the energies' moved an energy of adsorption by up to 0.02 eV (1.6%), a wider cell (where the site was the same) by 0.01 eV (1.1%), and more held layers by 0.05 eV (3.6%), where the percentages are of those energies' mean size. The film is taken to be this form of the crystal, though it may grow in another, or be amorphous.", "method": "Plane-wave PAW DFT in our DFT code. rev-vdW-DF2 made the structures and vibrations, from starts that learned potentials proposed, and r²SCAN+rVV10, optB88-vdW and RPBE are single points on those structures. optB88-vdW is close kin to rev-vdW-DF2, so their agreement shows little, and RPBE has no dispersion, so it binds large fragments too weakly. A star marks what is adsorbed. Each fragment is alone in its cell on a clean face, where a film that grows is crowded and rough. Energies are electronic, with no zero-point energy unless they say so. The slab is Al60Cu55, with its lowest 80 atoms held, in a cell of 1.23 nm² by 30 Å, with a dipole correction. Its k-mesh is 2×2 shifted for structures and 3×3 shifted for energies, which are extrapolated from a Gaussian smearing of 0.2 eV. Each energy had a search for lower electronic states. rev-vdW-DF2's also tested for a magnet, and the other methods have spin only where it found one. Wavenumbers are with the slab held still, so by the reduced mass the stretch of a bond to one of its atoms is too low, by up to about half where that atom is much the lighter. Reactants and products are each at their lowest found, and apart, from runs that aren't among those timed here. Atoms count as bonded within 1.22 times the sum of their covalent radii plus 0.1 Å, and hollows of different stacking aren't told apart.", "search": "The learned potential PET-MAD began 18 scans and 40 guesses with the bonds half made, and refined the lowest, which it also tried at 24 other places. Another learned potential climbed from 32 copies of the lowest tops. DFT tried 2 of the lowest paths, and a lower one may exist. Moves between sites and conformers are taken to be faster than the step. One calculator jumped between all these structures, which is the likely cause of any warning on its trajectory's energy.", "known_errors": ["Against 15 barriers of small molecules on Ru, Rh, Ir and NiAl, derived from measurements (three are those of functionals that match molecular beams, one of them RPBE), the mean absolute error was 0.41 eV (46% of the mean size) in rev-vdW-DF2, 0.50 (55%) in r²SCAN+rVV10, 0.35 (39%) in optB88-vdW and 0.16 (18%) in RPBE. On average rev-vdW-DF2 put the 7 from the gas 0.56 eV (77%) too low, the 5 splittings on the surface 0.29 eV (31%) too low and the 3 recombinations 0.28 eV (22%) too high. In rev-vdW-DF2, 29 differences between them of over 0.2 eV (0.87 on average) were 58% off, and 86% had the right sign. So rev-vdW-DF2 missed our pass mark (0.2 eV and 25%, with differences under 50% off and 85% right in sign). RPBE met it. Trends between faces are barely tested. No measured case had a halogen, a precursor or a large ligand, or was on Mo or a silicide.", "In all 26 whole reactions that were checked against tabulated enthalpies (of metal halides, carbonyls and RuO₄), all four methods put the way from the gaseous precursor to the film too far uphill, by a mean 1.6 to 1.9 eV a molecule (47% to 57% of the mean size). Their spread doesn't show this error, and how it's shared among the steps is unknown.", "A random 162 steps were searched again on PET-MAD alone, about three times as hard and from another seed. In rev-vdW-DF2 its top was over 0.1 eV lower (about 14% of a typical barrier) in 24, and that much higher in 11. Only 10 of the lower ones were converged saddles that lead to the products, and those were at most 0.5 eV lower.", "As a test of the program alone, VASP made r²SCAN+rVV10 single points on the same structures for 1099 steps of smaller fragments without spin. Its barriers differed from our DFT code's by a mean 0.004 eV (0.6% of their mean size), and by at most 0.03."], "outcome": "The top is a saddle that was converged on DFT's forces, with a negative curvature along its mode. DFT relaxations from its two sides gave the structures before and after it. Those could stop at 0.05 eV/Å, so either may be a shelf and no true minimum.", "top_above_the_reactants_eV": {"rev-vdW-DF2": 0.76, "r²SCAN+rVV10": 0.82, "optB88-vdW": 0.83, "RPBE": 0.8, "range": "0.07 eV, 9% of their mean size (0.07 eV without RPBE)"}, "reaction_energy_eV": {"rev-vdW-DF2": 0.25, "r²SCAN+rVV10": 0.29, "optB88-vdW": 0.24, "RPBE": 0.28, "range": "0.05 eV, 19% of their mean size (0.05 eV without RPBE)", "signs": "agree"}, "rates": {"about": "By transition-state theory, at kT/h over the highest in free energy of the top and the two sides, with no tunnelling, diffusion or count of equivalent paths. Where two fragments meet, a constant is per site, and is to be multiplied by both coverages. The adsorbate's atoms vibrate harmonically on a rigid slab, with imaginary modes and those under 50 cm⁻¹ raised to that, which understates the entropy of what is loosely bound.", "°C": [200, 300, 400], "forward": {"rev-vdW-DF2_zero_point_change_to_the_top_eV": -0.05, "rev-vdW-DF2_prefactor_over_the_top_at_300_°C_per_s": "7.3e+12", "log10_rate_constant_per_s": {"rev-vdW-DF2": [5.2, 6.6, 7.6], "r²SCAN+rVV10": [4.6, 6.1, 7.1], "optB88-vdW": [4.4, 6.0, 7.0], "RPBE": [4.8, 6.2, 7.3], "range": [0.8, 0.6, 0.6], "range_without_RPBE": [0.8, 0.6, 0.6]}}, "backward": {"rev-vdW-DF2_zero_point_change_to_the_top_eV": -0.04, "rev-vdW-DF2_prefactor_over_the_top_at_300_°C_per_s": "7.4e+12", "log10_rate_constant_per_s": {"rev-vdW-DF2": [7.8, 8.8, 9.4], "r²SCAN+rVV10": [7.7, 8.6, 9.3], "optB88-vdW": [7.0, 8.0, 8.8], "RPBE": [7.7, 8.6, 9.3], "range": [0.8, 0.8, 0.6], "range_without_RPBE": [0.8, 0.8, 0.6]}}}, "in_rev-vdW-DF2": {"apart": {"AlH(N(CH3)2)*": "Al to 3 Al and 1 Cu; N to 1 Al", "Al(N(CH3)2)*": "Al to 3 Al and 2 Cu; N to 1 Al", "H*": "H to 1 Al"}, "along_the_path": {"before": {"eV_against_the_top_on_the_structures_mesh": -0.25, "parting_Al1–H11_Å": 1.73, "bonded": "Al to 3 Al and 2 Cu; N to 1 Al; H to 1 Cu"}, "top": {"eV_against_the_top_on_the_structures_mesh": 0.0, "parting_Al1–H11_Å": 2.58, "bonded": "Al to 3 Al and 2 Cu; N to 1 Al; H to 1 Cu"}, "after": {"eV_against_the_top_on_the_structures_mesh": -0.15, "parting_Al1–H11_Å": 3.39, "bonded": "Al to 3 Al and 2 Cu; N to 1 Al; H to 1 Al and 1 Cu"}}, "at_the_top": {"bonds_to_the_slab_Å": {"Al1–Al(s)": [2.59, 2.64, 2.76], "Al1–Cu(s)": [2.7, 2.76], "N6–Al(s)": [2.01], "H11–Cu(s)": [1.56]}, "own_bonds_Å": {"Al1–N6": 2.0, "C2–N6": 1.48, "N6–C7": 1.48}, "bader_charge_e": -0.49, "bader_charges_e": {"Al1": 0.73, "C2": 0.28, "N6": -1.52, "C7": 0.29}, "work_function_eV": {"clean": 4.09, "with_it": 3.8}, "d_band_centre_of_the_bonded_atoms_when_clean_eV": -3.68, "largest_move_of_a_slab_atom_Å": 0.41, "wavenumbers_cm-1": "425i 110 116 148 178 204 207 228 253 285 335 400 429 495 890 1015 1078 1092 1135 1202 1380 1407 1424 1432 1443 1449 1596 2892 2903 2949 2959 2998 3026", "structure_Å": "Al1 0.00 0.00 1.53; C2 1.82 -1.96 2.72; H3 2.85 -2.34 2.78; H4 1.22 -2.65 2.12; H5 1.40 -1.93 3.74; N6 1.81 -0.61 2.11; C7 2.55 0.29 3.03; H8 2.57 1.32 2.62; H9 3.59 -0.06 3.15; H10 2.07 0.31 4.02; H11 1.00 2.38 1.47; Cu(s) 0.18 -0.01 -1.23; Al(s) -1.36 1.67 0.09; Al(s) 2.37 -0.46 0.19; Cu(s) 1.24 1.86 0.02; Al(s) -1.08 -2.02 0.21"}}, "run_times": ["a search for a fragment's poses with the learned potential PET-MAD (126 atoms): 1,519 s on 16 vCPUs (Intel Xeon).", "a search for a step's saddles with the learned potential PET-MAD (126 atoms): 1,234 s on 16 vCPUs (Intel Xeon).", "rev-vdW-DF2 search for a saddle and its ends in our DFT code, with the learned potential PET-MAD choosing the steps (126 atoms): 919 s on 16 vCPUs (Intel Xeon).", "rev-vdW-DF2 relaxation of a slab in our DFT code (115 atoms): 109 s on 16 vCPUs (Intel Xeon).", "rev-vdW-DF2 single point on a slab in our DFT code, with a search for lower electronic states, 3 runs (115 to 126 atoms): 36 to 931 s each on 16 vCPUs (AMD EPYC, Intel Xeon).", "r²SCAN+rVV10 single point on a slab in our DFT code, with a search for lower electronic states, 2 runs (115 to 126 atoms): 218 to 228 s each on 16 vCPUs (AMD EPYC).", "optB88-vdW single point on a slab in our DFT code, with a search for lower electronic states, 2 runs (115 to 126 atoms): 97 to 135 s each on 16 vCPUs (AMD EPYC, Intel Xeon).", "RPBE single point on a slab in our DFT code, with a search for lower electronic states, 2 runs (115 to 126 atoms): 66 to 85 s each on 16 vCPUs (AMD EPYC).", "searches for saddles and their ends with a learned potential, and not DFT (126 atoms): 10 s on one shared H100.", "rev-vdW-DF2 force constants of an adsorbate by finite differences in our DFT code, 2 runs (126 atoms): 897 to 1,721 s each on 16 vCPUs (AMD EPYC, Intel Xeon)."]}